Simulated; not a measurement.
{"material": "amorphous SiO₂/largely crystalline HfO₂ with an oxide layer of 75% La and 25% Sn", "family": "dipole layers between amorphous silica and largely crystalline hafnia", "design": {"dopant": "Sn", "codopant": "La", "share": 75}, "added_cations_1e14_per_cm2": {"La": 5.44, "Sn": 1.81}, "method": "Learned potentials made this structure. NEP89 quenched the two films, and PET-MAD relaxed them, and then, with every mass set to 25 u, melted the middle of the stack at 5000 K, held it at 3200 K for 4.5 ps, cooled it to 1400 K in 9 ps and then to 100 K, and relaxed it. r²SCAN at 500 eV (PAW, Γ point, dipole correction) then relaxed it for up to 12 steps, towards 0.12 eV/Å. Atoms tagged 0 stayed where the potentials put them, and those tagged 2 moved as one body. The undoped stacks' and crystalline oxides' values were calculated beforehand in the DFT code, with the same PAW files. A threshold shift is the vacuum step of a blank, which is the same stack with a layer of HfO₂, less this stack's.", "check_against_measurements": "This method missed its check: for six elements, differences between mean shifts were 0.32 V off, where 0.25 was allowed and predicting no change gives 0.44. That supports a large change's direction, and not its size. The other quantities are unchecked. No measured shift was compared for Sn.", "limits": "There is no silicon channel, gate metal or fixed charge, and the layer was put at the interface by hand. The potentials have no explicit long-range electrostatics. PET-MAD's energies favour large dipoles more than r²SCAN's do, so it probably exaggerates differences between layers. The slab's free faces can set its gap. The melt's height is fixed by an assumed volume for each oxide, which the added thickness mostly repeats.", "note": "This is one small glass. Its step scatters from glass to glass by 0.6 to 1.2 V, depending on the layer, so only the mean of many is a prediction. A state's shares are as the DFT code divides it among the atoms, and another division would give other shares.", "zero_of_the_shifts": "The blank only adds HfO₂ to HfO₂, which should shift nothing, yet its vacuum step lies 0.26 ± 0.05 V from that of the stack with no layer, for an unknown cause. So the zero of these shifts is unsure by about that much, and those from the blank were mostly more negative than the measured ones.", "threshold_shift_of_all_cells_V": {"mean": -0.511, "standard_error": 0.065, "cells": 123, "mean_from_the_stack_with_no_layer": -0.237}, "r2SCAN": {"vacuum_step_hafnia_less_silica_eV": -0.764, "slab_gap_eV": 3.155, "highest_filled_state_shares": {"Si": 0.02, "O": 0.93, "Hf": 0.0, "La": 0.05, "Sn": 0.0}, "lowest_empty_state_shares": {"Si": 0.07, "O": 0.57, "Hf": 0.0, "La": 0.01, "Sn": 0.34}, "threshold_shift_V": 0.143, "largest_force_left_eV_per_angstrom": 0.074, "dopants": {"La": {"effective_coordination_number": 5.66, "oxygen_bond_angstrom": 2.465, "share_of_its_oxygens_on_Si": 0.72, "share_of_its_oxygens_on_Hf": 0.4}, "Sn": {"effective_coordination_number": 4.48, "oxygen_bond_angstrom": 1.981, "share_of_its_oxygens_on_Si": 0.89, "share_of_its_oxygens_on_Hf": 0.0}}, "Si_O_Si_bridges": 36, "oxygens_on_one_Si": 24, "O_O_bonds": 0}, "structure_from_the_learned_potentials": {"cell_angstrom": [10.5, 10.5, 30.0], "elements": "Si O O Si Si O O O O Si O O O Si O Si O Si O O O O Si O Si Si Si Si O O Si O O O Si Si Si Si O O O O Si O O O Si O O O O O O O O Si O O O O O O O O O Si O Si O Si O Si O O O Hf O O Hf O Hf Hf Hf O O Hf Hf O Hf O O O Hf O Hf O O O O O Hf Hf O O Hf O Hf O O O O O O Hf Hf O O Hf O O O O O Hf O Hf O O O Hf O Hf O O O Hf Hf O O Hf O O O O La O O Sn O O La O La O O La Sn La O O La O O O O", "tags": "011110101110101011011100011100110011010010000101001111111101111000100001212211212121211222211211112122212211112111122122121122222212211212112121111111111111111111111", "positions_angstrom": [[6.169, 8.598, 8.689], [0.441, 10.286, 12.2], [9.934, 3.23, 9.872], [0.301, 8.74, 11.785], [5.612, 10.273, 15.961], [3.147, 6.063, 6.93], [3.023, 5.791, 11.355], [7.966, 6.501, 6.187], [5.529, 8.042, 10.092], [8.653, 3.037, 13.374], [1.076, 0.134, 15.139], [3.481, 0.656, 8.35], [7.055, 10.027, 12.161], [1.668, 5.991, 7.62], [3.395, 4.997, 16.348], [1.436, 3.488, 6.321], [4.266, 5.257, 13.722], [6.797, 9.161, 13.476], [7.749, 8.847, 8.881], [10.224, 7.775, 12.906], [5.395, 1.126, 10.347], [1.703, 8.022, 11.294], [9.06, 3.06, 6.667], [9.16, 4.525, 7.311], [2.323, 1.757, 8.538], [0.039, 4.034, 11.142], [4.25, 5.1, 12.136], [1.766, 6.535, 10.694], [2.502, 4.258, 5.308], [5.231, 5.897, 5.53], [8.733, 7.798, 9.658], [9.474, 4.081, 12.369], [0.892, 1.212, 9.059], [1.892, 6.64, 9.1], [6.245, 7.134, 11.234], [1.522, 9.176, 15.765], [6.396, 6.218, 6.674], [4.458, 4.968, 17.57], [6.425, 4.864, 7.611], [9.197, 1.808, 7.7], [6.949, 0.643, 16.073], [5.918, 7.503, 7.53], [6.14, 3.351, 7.034], [2.119, 2.193, 6.985], [5.834, 2.175, 8.104], [2.915, 2.688, 9.737], [3.899, 4.96, 5.958], [6.191, 7.738, 12.764], [10.445, 3.09, 5.726], [4.702, 3.563, 6.285], [1.192, 6.806, 17.701], [4.28, 0.705, 16.155], [0.447, 5.573, 10.904], [1.316, 3.196, 11.696], [5.602, 5.661, 11.4], [2.825, 2.602, 11.37], [4.07, 3.487, 11.928], [8.829, 0.881, 10.098], [7.493, 2.953, 6.152], [2.807, 1.271, 12.276], [7.826, 7.0, 10.814], [9.886, 8.604, 10.4], [5.502, 8.952, 16.919], [9.209, 6.753, 8.518], [0.376, 6.528, 6.7], [5.028, 0.92, 8.768], [9.64, 1.823, 13.892], [9.854, 1.72, 9.183], [5.696, 10.062, 8.268], [9.309, 6.097, 7.07], [1.32, 4.409, 7.681], [10.348, 7.113, 16.83], [7.339, 10.063, 22.874], [0.186, 4.065, 18.979], [2.086, 2.328, 24.64], [5.59, 3.699, 23.164], [2.012, 9.499, 17.317], [9.293, 6.413, 20.569], [3.841, 6.283, 24.267], [0.188, 8.834, 19.272], [2.089, 3.698, 23.167], [5.534, 8.274, 18.862], [9.089, 8.949, 23.167], [8.119, 3.981, 14.533], [5.592, 5.137, 24.691], [7.326, 0.294, 20.645], [0.373, 5.07, 20.652], [7.338, 7.537, 22.683], [0.341, 6.284, 24.267], [0.336, 7.536, 22.683], [9.089, 7.579, 24.64], [5.584, 4.387, 21.01], [2.147, 8.153, 19.177], [5.591, 10.388, 24.69], [9.152, 2.632, 19.124], [2.058, 0.929, 19.769], [7.323, 9.465, 19.033], [6.826, 6.335, 15.205], [2.086, 7.578, 24.642], [2.147, 9.273, 21.017], [2.088, 8.948, 23.168], [7.341, 6.284, 24.266], [3.834, 7.536, 22.684], [5.261, 6.385, 17.556], [0.34, 1.035, 24.265], [0.339, 10.062, 22.877], [0.282, 0.072, 20.334], [9.212, 2.909, 17.06], [1.767, 6.497, 20.374], [9.17, 1.267, 20.753], [0.336, 2.286, 22.681], [2.146, 4.114, 21.12], [1.808, 2.835, 14.432], [5.703, 2.91, 19.391], [7.513, 5.352, 20.744], [9.089, 10.387, 24.69], [3.833, 2.286, 22.681], [2.911, 0.813, 17.779], [0.341, 4.813, 22.877], [2.09, 10.386, 24.691], [8.962, 9.316, 21.087], [5.587, 2.329, 24.636], [7.474, 4.227, 19.107], [3.593, 5.52, 20.763], [2.092, 5.136, 24.692], [3.84, 1.035, 24.265], [9.087, 2.329, 24.636], [3.84, 4.812, 22.877], [5.587, 7.578, 24.639], [9.09, 3.7, 23.165], [10.164, 0.915, 18.509], [7.34, 1.035, 24.263], [3.839, 10.062, 22.877], [6.912, 6.982, 19.744], [3.925, 4.506, 19.047], [5.589, 8.95, 23.166], [3.918, 0.254, 20.664], [7.335, 2.288, 22.68], [5.541, 9.356, 20.946], [8.758, 8.047, 19.501], [9.091, 5.138, 24.69], [9.084, 3.939, 21.071], [7.34, 4.815, 22.875], [3.839, 9.554, 18.989], [4.645, 7.126, 15.17], [10.032, 5.888, 15.789], [5.495, 3.704, 17.292], [1.091, 1.223, 13.416], [7.281, 1.698, 19.063], [7.393, 2.479, 12.495], [3.933, 2.972, 14.988], [8.968, 7.161, 17.691], [9.16, 0.595, 16.228], [5.624, 1.43, 20.964], [0.01, 8.532, 16.031], [0.948, 4.099, 16.678], [7.191, 1.123, 11.129], [7.642, 4.922, 16.685], [2.593, 8.284, 15.032], [3.996, 7.176, 19.685], [8.654, 6.526, 13.746], [4.343, 1.546, 18.942], [5.52, 9.615, 14.419], [8.063, 8.839, 14.352], [2.431, 2.477, 16.971]]}, "structure_after_r2SCAN": {"cell_angstrom": [10.5, 10.5, 30.0], "elements": "Si O O Si Si O O O O Si O O O Si O Si O Si O O O O Si O Si Si Si Si O O Si O O O Si Si Si Si O O O O Si O O O Si O O O O O O O O Si O O O O O O O O O Si O Si O Si O Si O O O Hf O O Hf O Hf Hf Hf O O Hf Hf O Hf O O O Hf O Hf O O O O O Hf Hf O O Hf O Hf O O O O O O Hf Hf O O Hf O O O O O Hf O Hf O O O Hf O Hf O O O Hf Hf O O Hf O O O O La O O Sn O O La O La O O La Sn La O O La O O O O", "tags": "011110101110101011011100011100110011010010000101001111111101111000100001212211212121211222211211112122212211112111122122121122222212211212112121111111111111111111111", "positions_angstrom": [[6.169, 8.598, 8.689], [0.45, 10.324, 12.048], [9.932, 3.234, 9.847], [0.288, 8.756, 11.732], [5.47, 10.157, 15.871], [3.147, 6.063, 6.93], [3.048, 5.786, 11.347], [7.966, 6.501, 6.187], [5.539, 8.034, 10.09], [8.615, 3.008, 13.296], [1.016, -0.002, 15.017], [3.481, 0.656, 8.35], [7.017, 9.997, 12.102], [1.668, 5.991, 7.62], [3.281, 4.837, 16.217], [1.436, 3.488, 6.321], [4.338, 5.167, 13.663], [6.755, 9.161, 13.438], [7.749, 8.847, 8.881], [10.129, 7.873, 12.867], [5.369, 1.118, 10.346], [1.69, 7.998, 11.316], [9.06, 3.06, 6.667], [9.16, 4.525, 7.311], [2.323, 1.757, 8.538], [0.044, 4.023, 11.122], [4.286, 5.052, 12.08], [1.778, 6.522, 10.7], [2.502, 4.258, 5.308], [5.231, 5.897, 5.53], [8.741, 7.804, 9.642], [9.463, 4.063, 12.33], [0.892, 1.212, 9.059], [1.892, 6.64, 9.1], [6.273, 7.107, 11.201], [1.452, 9.025, 15.622], [6.396, 6.218, 6.674], [4.361, 4.784, 17.416], [6.425, 4.864, 7.611], [9.197, 1.808, 7.7], [6.762, 0.59, 15.971], [5.918, 7.503, 7.53], [6.14, 3.351, 7.034], [2.119, 2.193, 6.985], [5.834, 2.175, 8.104], [2.911, 2.701, 9.715], [3.899, 4.96, 5.958], [6.269, 7.693, 12.734], [10.445, 3.09, 5.726], [4.702, 3.563, 6.285], [1.146, 6.613, 17.53], [4.108, 0.533, 16.05], [0.459, 5.563, 10.902], [1.316, 3.176, 11.667], [5.63, 5.634, 11.338], [2.823, 2.582, 11.351], [4.096, 3.455, 11.836], [8.83, 0.871, 10.088], [7.493, 2.953, 6.152], [2.814, 1.276, 12.292], [7.851, 6.979, 10.782], [9.917, 8.61, 10.329], [5.419, 8.817, 16.8], [9.209, 6.753, 8.518], [0.376, 6.528, 6.7], [5.028, 0.92, 8.768], [9.57, 1.756, 13.768], [9.854, 1.72, 9.183], [5.696, 10.062, 8.268], [9.309, 6.097, 7.07], [1.32, 4.409, 7.681], [10.308, 6.944, 16.681], [7.256, 9.773, 22.704], [0.081, 3.832, 18.803], [2.002, 2.038, 24.469], [5.506, 3.409, 22.994], [1.925, 9.304, 17.182], [9.206, 6.146, 20.41], [3.758, 5.993, 24.097], [0.103, 8.584, 19.13], [2.006, 3.408, 22.996], [5.451, 8.063, 18.738], [9.005, 8.659, 22.996], [8.065, 3.944, 14.445], [5.508, 4.847, 24.52], [7.251, 0.058, 20.487], [0.286, 4.8, 20.488], [7.254, 7.247, 22.512], [0.258, 5.994, 24.097], [0.253, 7.246, 22.512], [9.006, 7.289, 24.47], [5.508, 4.101, 20.857], [2.07, 7.914, 19.023], [5.507, 10.098, 24.519], [9.072, 2.374, 18.916], [1.966, 0.716, 19.682], [7.256, 9.219, 18.887], [6.866, 6.354, 15.15], [2.003, 7.288, 24.472], [2.06, 9.018, 20.859], [2.005, 8.658, 22.998], [7.257, 5.994, 24.096], [3.75, 7.246, 22.513], [5.169, 6.201, 17.399], [0.256, 0.745, 24.094], [0.256, 9.772, 22.706], [0.188, -0.177, 20.17], [9.111, 2.667, 16.886], [1.678, 6.23, 20.183], [9.088, 1.019, 20.578], [0.252, 1.996, 22.51], [2.06, 3.86, 20.956], [1.685, 2.769, 14.384], [5.616, 2.664, 19.222], [7.429, 5.087, 20.578], [9.006, 10.097, 24.52], [3.749, 1.996, 22.511], [2.739, 0.643, 17.688], [0.257, 4.523, 22.707], [2.006, 10.096, 24.52], [8.881, 9.068, 20.936], [5.503, 2.039, 24.465], [7.381, 3.984, 18.935], [3.494, 5.288, 20.61], [2.009, 4.846, 24.521], [3.756, 0.745, 24.095], [9.003, 2.039, 24.466], [3.756, 4.522, 22.706], [5.503, 7.288, 24.468], [9.006, 3.41, 22.994], [10.126, 0.67, 18.331], [7.256, 0.745, 24.093], [3.755, 9.772, 22.706], [6.831, 6.721, 19.573], [3.873, 4.307, 18.895], [5.505, 8.66, 22.996], [3.835, 0.014, 20.519], [7.251, 1.998, 22.509], [5.461, 9.095, 20.785], [8.677, 7.791, 19.369], [9.007, 4.848, 24.52], [8.994, 3.673, 20.904], [7.257, 4.525, 22.704], [3.748, 9.338, 18.84], [4.597, 7.03, 15.086], [9.985, 5.75, 15.612], [5.392, 3.528, 17.079], [1.041, 1.17, 13.359], [7.196, 1.45, 18.909], [7.346, 2.49, 12.404], [3.866, 2.806, 14.958], [8.93, 6.955, 17.547], [8.983, 0.293, 16.004], [5.544, 1.18, 20.8], [-0.06, 8.371, 15.887], [0.801, 3.873, 16.476], [7.176, 1.098, 11.086], [7.569, 4.811, 16.583], [2.518, 8.142, 14.873], [3.916, 6.951, 19.556], [8.619, 6.495, 13.676], [4.231, 1.335, 18.8], [5.41, 9.527, 14.312], [8.017, 8.993, 14.376], [2.378, 2.342, 16.89]]}, "run_times": ["melt and quench of 2 cells with the learned potential PET-MAD, 64 runs (165 atoms): 2,073 to 5,273 s each on 4 vCPUs (AMD EPYC, Intel Xeon).", "r²SCAN relaxation, 128 runs (165 atoms): 131 to 2,076 s each on 16 vCPUs (AMD EPYC, Intel Xeon).", "HSE06 single point, 4 runs (165 atoms): 405 to 463 s each on 16 vCPUs (AMD EPYC)."]}